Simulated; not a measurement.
{"formula": "NpCm2O6", "space_group": "P-3m1", "property": "relaxed structure and formation energy", "method": {"name": "r²SCAN+U (U = 1 eV on Np)", "program": "dft", "known_error": "On 18 oxides and halides of Np and Pu in our tests, each left out of the fit of its elements' energies, it missed measured formation enthalpies by 0.04 eV per atom on average, but, partly against estimated enthalpies, it put some halides 0.05 to 0.27 too low."}, "notes": ["One compound that might be among its lowest competing phases, Np₄Cm₆O₁₉ (structure by analogy, space group Cm, with 29 atoms in its primitive cell), went uncalculated, so the energy above the hull may be too low.", "DFT took every step of the relaxation. No distortion of lower symmetry was looked for, except any that an order of spins or orbitals brings, so the crystal may be unstable against one.", "The values with spin–orbit coupling rest on a further run, with no atom moved and the spins started along c. All the others leave it out.", "The hull is built from a list of measured and predicted phases of these elements, in the same method. Most of those were relaxed by a learned potential and then loosely by DFT, which in a few left the potential's cell as it was.", "The energies of the metals with a U, and of O₂, F₂ and Cl₂, each have a shift that is fitted to measured formation enthalpies.", "The density takes Cm's mass number as 247.", "The states at the Fermi level are averaged over about 0.1 eV.", "A label such as O1 counts that element's sites, in the structure's order.", "Nearly all the compounds of Cm from which the hull is built are copies of like elements' compounds, so a missing competing phase is likelier than usual.", "The moments on neptunium are the spins alone, without the orbital moment, which opposes the spin and is usually as large or larger. The real moments on neptunium, and their order, may be quite different, or they may vanish.", "The formation energy isn't corrected for spin–orbit coupling.", "r²SCAN+U can choose the wrong magnetic order, or give one to a crystal that really has none."], "caution": "Some of these results are doubtful; see the notes after them.", "structure": {"cell": {"a": 3.891, "c": 9.153}, "sites": [["Np", "1a", 0, 0, 0], ["Cm", "2d", "1/3", "2/3", 0.3333], ["O", "2c", 0, 0, 0.2274], ["O", "2d", "1/3", "2/3", 0.0676], ["O", "2d", "1/3", "2/3", 0.59]], "relaxed_in": "r²SCAN+U (U = 1 eV on Np)", "before_relaxation": {"source": "a guess, made by putting other elements into another crystal's structure, with its cell estimated from like compounds, by learned potentials and a fit to DFT's volumes", "space_group": "P-3m1", "cell": {"a": 3.82, "c": 9.338}, "sites": [["Np", "1a", 0, 0, 0], ["Cm", "2d", "1/3", "2/3", 0.3335], ["O", "2c", 0, 0, 0.2488], ["O", "2d", "1/3", "2/3", 0.0812], ["O", "2d", "1/3", "2/3", 0.5828]]}}, "values": {"formation_energy_eV_per_atom": -3.379, "energy_above_hull_meV_per_atom": 0, "band_gap_eV": 0.0, "states_at_fermi_level_per_eV_per_atom": 0.36, "unenhanced_sommerfeld_coefficient_mJ_per_K2_per_mol_of_atoms": 0.84, "density_g_per_cm3": 11.45, "volume_Å3_per_atom": 13.33, "magnetic_order": "ferromagnetic", "kind_of_order_is_decided_in_this_method": false, "net_moment_μB_per_formula_unit": 15.0, "band_gap_with_spin_orbit_eV": 0.0, "states_at_fermi_level_with_spin_orbit_per_eV_per_atom": 0.41, "dimensions_of_bonding": 3, "is_polar": false, "nearest_neighbours_Å": {"Np–O": 2.08, "Cm–O": 2.35}, "neighbours": {"Np": "8 O (2 at 2.08 and 6 at 2.33 Å) [NpO₈ cube]", "Cm": "8 O (4 at 2.35, 1 at 2.43 and 3 at 2.45 Å) [CmO₈ cube]", "O1": "1 Np at 2.08 Å and 3 Cm at 2.45 Å", "O2": "3 Np at 2.33 Å and 1 Cm at 2.43 Å", "O3": "4 Cm at 2.35 Å"}, "shortest_distances_of_other_pairs_Å": {"Np–Cm": 3.79, "Cm–Cm": 3.79, "Np–Np": 3.89}, "lowest_mixture_of_other_formulas": [{"formula": "NpCm4O10", "space_group": "C2/m", "share_of_atoms": 0.556, "formation_energy_eV_per_atom": -3.287, "structure_is_by_analogy": true}, {"formula": "NpCmO4", "space_group": "R-3m", "share_of_atoms": 0.444, "formation_energy_eV_per_atom": -3.49, "structure_is_by_analogy": true}], "energy_above_that_mixture_meV_per_atom": -2}, "notes_on_the_results": {"notes": ["Through its 8 O, Np shares edges with 6 Np and 6 Cm. Through its 8 O, Cm shares edges with 3 Np and 9 Cm.", "The formation energy is relative to Np's fitted energy, antiferromagnetic distorted double hcp Cm and O₂'s fitted energy.", "Another structure of this formula, one built by analogy in space group Immm, lies 4 meV per atom above the crystal, which counts as a tie, and has nearly the same volume.", "The relaxed crystal is itself among the listed phases, one built by analogy with a form of Ce₂ThO₆.", "Neptunium and curium have no stable isotopes, so this crystal is radioactive.", "The magnetic order is undecided, since the lowest states are too close to rank with confidence.", "An order of the f orbitals strains the crystal by up to 0.8% and shifts atoms by up to 0.02 Å, which is averaged out in the structure that is given. Before that averaging, Np has 8 O (2 at 2.08, 4 at 2.32 and 2 at 2.36 Å).", "Occupations of the f shells' natural orbitals, out of 1 for each spin, with U = 1 eV on Np: Np, majority 0.99, 0.92, 0.38, 0.22, 0.17, 0.15, 0.08 and minority 0.22, 0.13, 0.11 × 2, 0.06, 0.05, 0.04. These 5f orbitals are found without spin–orbit coupling, which would mix them, so the real states are combinations of them.", "The electrons with a U may settle in several states, and this is the lowest that a search found in this cell. The orbitals with a U have less symmetry than the starting structure, and the atoms were free to follow.", "The crystal comes out as a metal with its U, which suits insulators: a U favours moments, and an order of charges or orbitals that would open a gap can be missed."]}, "run_times": {"relaxation_and_ground_state": ["r²SCAN+U single point, 13 runs (9 atoms, spin-polarised): from 20 s (72 k-points) to 3.9 min (240 k-points, light settings) on 4 vCPUs (Intel Xeon), summing to 21 min.", "r²SCAN+U single point, 18 runs (spin-polarised, light settings): from 28 s (18 atoms, 120 k-points) to 4.0 min (36 atoms, 100 k-points) on 16 vCPUs, summing to 30 min.", "r²SCAN+U search for the lowest filling of the orbitals, 3 runs (9 atoms, spin-polarised, light settings): from 32 s to 3.8 min (both of those: 30 k-points) on 4 vCPUs (Intel Xeon), summing to 6.9 min.", "r²SCAN+U relaxation, 7 runs (spin-polarised): from 75 s (9 atoms, 845 k-points, 2 steps) to 9.6 min (18 atoms, 160 k-points, 9 steps) on 16 vCPUs, summing to 36 min.", "r²SCAN+U single point with band energies, 3 runs (9 atoms, 864 k-points, spin-polarised): from 56 s (bands at 496 k-points) to 2.2 min (bands at 45 k-points) on 16 vCPUs, summing to 5.3 min.", "r²SCAN+U single point with density of states (9 atoms, 192 k-points, 1,536-point k-mesh for the density of states, spin-polarised): 19 s on 16 vCPUs (AMD EPYC).", "r²SCAN+U+SOC single point with density of states (9 atoms, 192 k-points, 1,536-point k-mesh for the density of states): 1.7 min on 16 vCPUs (AMD EPYC).", "Together these used 21 vCPU-hours."]}}